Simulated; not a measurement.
{"formula": "Zn3P2S8", "space_group": "P-4n2", "property": "an insulator's band gap by Slater's half-occupation idea, a semilocal stand-in for GW", "method": {"name": "the DFT-1/2 method, starting from the crystal as relaxed in r²SCAN", "program": "VASP 6.6.1; Quantum ESPRESSO 7.5 for the free atoms' tabulated potentials", "run_in": "PBEsol-1/2", "in_general": "Ferreira, Marques and Teles's method (2008) adds to PBEsol the change in an atom's potential on losing half an electron, cut off to give the widest gap. It is self-consistent, without spin–orbit coupling. Against Tran and Blaha's measured gaps (2017), ours average 0.3 eV too wide for 32 semiconductors (at worst 1.0), and too narrow for five wide-gap oxides (0.5), seven wide-gap halides (1.0), and copper(I) oxide and halides (0.9). Quantum ESPRESSO's atomic code gives that change in the potential, and VASP the levels. Our own scripts trim the change, add it to the PAW data, choose the shells and radii, and find the band edges.", "caveats": ["Its base functional and its rule for d shells were kept here partly because the alternatives overshot measured gaps further, and this crystal may have been among those compared."]}, "structure": {"cell": {"a": 7.833, "c": 9.096}, "sites": [["Zn", "2a", 0, 0, 0], ["Zn", "4h", 0, 0.5, 0.0154], ["P", "4f", 0.2423, 0.2577, 0.25], ["S", "8i", 0.0235, 0.7485, 0.8622], ["S", "8i", 0.0312, 0.237, 0.3749]], "relaxed_in": "r²SCAN", "starting_structure": "a measured one from the Crystallography Open Database"}, "values": {"band_gap_in_PBEsol-1/2_in_eV": 3.12, "excess_of_the_least_direct_gap_over_the_band_gap_in_PBEsol-1/2_in_eV": 0}, "notes_on_the_results": {"notes": ["Band gap in PBEsol-1/2, by VASP, on the structure that r²SCAN gave: 3.12 eV, direct, at Γ.", "In plain PBEsol, the valence top's projection on the atoms' orbitals is 89% S p. Half an electron was taken from S 3p.", "The radius was scanned on a coarser k-mesh, where plain PBEsol gives a gap of 2.29 eV. With S 3p's potential cut off at 1.57, 1.83 and 2.14 Å, the gap is 3.09, 3.10 and 2.88 eV, so 1.70 Å was taken, at the peak of a curve through those.", "With the correction, the projection is 88% S p at the valence top, and 45% S p, 34% P s and 11% S d at the conduction bottom.", "Band gap in r²SCAN itself, by our DFT code in the ground state: 2.72 eV, direct, at Γ."]}, "run_times": {"this_calculation": ["VASP, PBEsol-1/2 ground state and band-edge search, with the coarser runs that choose the correction (26 atoms, 3×3×3 k-mesh): 6.5 min on 16 vCPUs (AMD EPYC)."]}}